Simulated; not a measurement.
{"formula": "YTaGe", "space_group": "I4/mmm", "property": "magnetic ground state among collinear orders", "method": {"name": "r²SCAN", "program": "dft", "known_error": "On metals with no moment on V to Ni or in an f shell in our tests, it told rightly whether a magnet has a net moment or is an antiferromagnet in 4 of 7, gave moments to 7 of 18 that have no magnetic order, and made weak magnets' moments several times too large. Its competing phases and elements may have used any of our builds. Put on one zero, their energies agreed within 0.13 meV per atom in nine of ten, but about one magnetic run in fifty ended in another state."}, "notes": ["The moments are spins alone, and a site's is that within a sphere whose radius is about 0.4 of its atom's shortest bond.", "The values with spin–orbit coupling rest on a further run, with no atom moved and the spins started along c. All the others leave it out.", "r²SCAN can give a metal moments that are too large, or that the real one lacks, and can choose the wrong order."], "caution": "Some of these results are doubtful; see the notes after them.", "values": {"magnetic_order": "antiferromagnetic", "kind_of_order_is_decided_in_this_method": true, "net_moment_μB_per_formula_unit": 0.0, "site_moments_μB": {"Y": [0.18, -0.18]}, "with_spin_orbit": {"sizes_of_spin_moments_μB": {"Y": 0.18}}, "without_it_on_the_same_k_points": {"sizes_of_spin_moments_μB": {"Y": 0.18}}, "list_of_orders": [{"order": "the ground state's order (spins opposed in all of the Y–Y pairs at 5.54 Å)", "energy_meV_per_magnetic_atom": -17.0}, {"order": "parallel spins", "energy_meV_per_magnetic_atom": 0}, {"order": "no moments", "energy_meV_per_magnetic_atom": 51}]}, "structure": {"cell": {"a": 4.001, "c": 15.821}, "sites": [["Y", "4e", 0, 0, 0.1752], ["Ta", "4c", 0, 0.5, 0], ["Ge", "4e", 0, 0, 0.3771]], "relaxed_in": "r²SCAN", "starting_structure": "a calculated one from the Alexandria database"}, "ground_state": {"method": "r²SCAN", "program": "dft", "energy_above_hull_meV_per_atom": 37}, "notes_on_the_results": {"notes": ["By their coarse meshes of k-points, the list's energies can be several meV off.", "Another structure of this formula, one from OQMD in space group P4/nmm, lies 32 meV per atom below the crystal.", "Spins are parallel out to 4.00 Å, and opposed in all of the Y–Y pairs at 5.54 Å and in none at 5.66 Å. The spins form (001) layers 2.4 to 5.5 Å apart, two up and two down.", "This is the lowest state found from nine collinear starts. The list's distances and energies, per Y, are from rougher runs with fewer k-points, on the structure relaxed from parallel spins. With the full k-points, and relaxed only where that promised a gain, this state lies 13.7 meV per Y below parallel spins. Relaxing this order promised next to no gain, so its structure is the one to which the parallel start relaxed."]}}